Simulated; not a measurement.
{"formula": "TiVMnCo", "space_group": "F-43m", "property": "magnetic ground state among collinear orders", "method": {"name": "r²SCAN", "program": "dft", "known_error": "On metals of V to Ni other than oxides and halides in our tests, it told rightly whether a magnet has a net moment or is an antiferromagnet in 82 of 96, made strong magnets' net moments 14% too large on average, and gave moments to 13 of 22 that have no magnetic order. Its competing phases and elements may have used any of our builds. Put on one zero, their energies agreed within 0.13 meV per atom in nine of ten, but about one magnetic run in fifty ended in another state."}, "notes": ["The moments are spins alone, and a site's is that within a sphere whose radius is about 0.4 of its atom's shortest bond.", "The polarisation is averaged over about 0.1 eV.", "Moments that are too large can reverse the polarisation's sign, as they do in iron.", "r²SCAN puts the magnetic metals Cr, Fe and Co too low in energy beside many of their compounds, so one that has been made can seem unstable, most of all where that element is among its competing phases.", "In our tests r²SCAN made most magnetic metals' net moments too large, a few by over half. A weak moment can be several times too large, and even a large one may not be real."], "caution": "Some of these results are doubtful; see the notes after them.", "values": {"magnetic_order": "ferrimagnetic", "kind_of_order_is_decided_in_this_method": true, "net_moment_μB_per_formula_unit": 1.07, "magnetisation_T": 0.25, "site_moments_μB": {"Ti": -0.08, "V": 0.39, "Mn": -0.33, "Co": 1.25}, "spin_polarisation_at_fermi_level_percent": 80, "list_of_orders": [{"order": "parallel spins on Co with Mn opposed", "energy_meV_per_magnetic_atom": 0}, {"order": "spins opposed in 2/3 of the Co–Co pairs at 4.12 Å and none at 5.83 Å", "energy_meV_per_magnetic_atom": 26}, {"order": "spins opposed in 1/3 of the Co–Co pairs at 4.12 Å and 1/3 at 5.83 Å", "energy_meV_per_magnetic_atom": 34}, {"order": "spins opposed in 2/3 of the Co–Co pairs at 4.12 Å and 1/3 at 5.83 Å", "energy_meV_per_magnetic_atom": 46}]}, "structure": {"cell": {"a": 5.83}, "sites": [["Ti", "4a", 0, 0, 0], ["V", "4b", 0.5, 0.5, 0.5], ["Mn", "4c", 0.25, 0.25, 0.25], ["Co", "4d", 0.75, 0.75, 0.75]], "relaxed_in": "r²SCAN", "starting_structure": "a calculated one from the Alexandria database"}, "ground_state": {"method": "r²SCAN", "program": "dft", "energy_above_hull_meV_per_atom": 137}, "notes_on_the_results": {"notes": ["By their coarse meshes of k-points, the list's energies can be several meV off.", "This is the lowest state found from 12 collinear starts. The list's distances and energies, per Co, are from rougher runs with fewer k-points, on the structure relaxed from parallel spins. With the full k-points, and relaxed only where that promised a gain, the best other state whose large spins aren't parallel lies 27 meV per Co higher. The list leaves out further states, from +53 up."]}}